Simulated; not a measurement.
{"step": "HCN* → CN* + H*", "face": "RuAl(110)", "about": "Part of a network of reactions for the thermal atomic layer deposition of RuAl on itself. The slab was cut from the crystal at rev-vdW-DF2's lattice (a = 2.993 Å), and is 6.3 Å thick, with its lowest 50% of atoms held and Al and Ru outermost. In rev-vdW-DF2 its surface energy is 42% above that of the lowest face that was tried, (100), at chemical potentials midway between those of the film's equilibria with its two neighbouring solids. In rev-vdW-DF2's tests of this slab with Cl, CO and an adatom, a finer k-mesh than the energies' moved an energy of adsorption by up to 0.007 eV (0.4%), a wider cell (where the site was the same) by 0.01 eV (0.6%), and more held layers by 0.05 eV (2.7%), where the percentages are of those energies' mean size. The clean slab has no moment in rev-vdW-DF2, but r²SCAN+rVV10 has a magnetic state that is 1 meV an atom lower, which isn't used.", "method": "Plane-wave PAW DFT in our DFT code. rev-vdW-DF2 made the structures and vibrations, from starts that learned potentials proposed, and r²SCAN+rVV10, optB88-vdW and RPBE are single points on those structures. optB88-vdW is close kin to rev-vdW-DF2, so their agreement shows little, and RPBE has no dispersion, so it binds large fragments too weakly. A star marks what is adsorbed. Each fragment is alone in its cell on a clean face, where a film that grows is crowded and rough. Energies are electronic, with no zero-point energy unless they say so. The slab is Al32Ru32, with its lowest 32 atoms held, in a cell of 1.01 nm² by 22.5 Å, with a dipole correction. Its k-mesh is 2×2 shifted for structures and 3×3 for energies, which are extrapolated from a Gaussian smearing of 0.2 eV. Each energy had a search for lower electronic states. rev-vdW-DF2's also tested for a magnet, and the other methods have spin only where it found one. Wavenumbers are with the slab held still, so by the reduced mass the stretch of a bond to one of its atoms is too low, by up to about half where that atom is much the lighter. Reactants and products are each at their lowest found, and apart, from runs that aren't among those timed here. Free molecules and solids were relaxed in rev-vdW-DF2 too, in cells and meshes of their own, and each method has one cutoff for them and the slab. Atoms count as bonded within 1.22 times the sum of their covalent radii plus 0.1 Å, and hollows of different stacking aren't told apart.", "search": "The learned potential PET-MAD began 18 scans and 40 guesses with the bonds half made, and refined the lowest, which it also tried at 24 other places. Another learned potential climbed from 32 copies of the lowest tops. DFT tried 2 of the lowest paths, and a lower one may exist. Moves between sites and conformers are taken to be faster than the step. One calculator jumped between all these structures, which is the likely cause of any warning on its trajectory's energy.", "known_errors": ["Against 15 barriers of small molecules on Ru, Rh, Ir and NiAl, derived from measurements (three are those of functionals that match molecular beams, one of them RPBE), the mean absolute error was 0.41 eV (46% of the mean size) in rev-vdW-DF2, 0.50 (55%) in r²SCAN+rVV10, 0.35 (39%) in optB88-vdW and 0.16 (18%) in RPBE. On average rev-vdW-DF2 put the 7 from the gas 0.56 eV (77%) too low, the 5 splittings on the surface 0.29 eV (31%) too low and the 3 recombinations 0.28 eV (22%) too high. In rev-vdW-DF2, 29 differences between them of over 0.2 eV (0.87 on average) were 58% off, and 86% had the right sign. So rev-vdW-DF2 missed our pass mark (0.2 eV and 25%, with differences under 50% off and 85% right in sign). RPBE met it. Trends between faces are barely tested. No measured case had a halogen, a precursor or a large ligand, or was on Mo or a silicide.", "A random 162 steps were searched again on PET-MAD alone, about three times as hard and from another seed. In rev-vdW-DF2 its top was over 0.1 eV lower (about 14% of a typical barrier) in 24, and that much higher in 11. Only 10 of the lower ones were converged saddles that lead to the products, and those were at most 0.5 eV lower.", "As a test of the program alone, VASP made r²SCAN+rVV10 single points on the same structures for 1099 steps of smaller fragments without spin. Its barriers differed from our DFT code's by a mean 0.004 eV (0.6% of their mean size), and by at most 0.03."], "outcome": "The top is a saddle that was converged on DFT's forces, with a negative curvature along its mode. DFT relaxations from its two sides gave the structures before and after it. Those could stop at 0.05 eV/Å, so either may be a shelf and no true minimum.", "top_above_the_reactants_eV": {"rev-vdW-DF2": 0.99, "r²SCAN+rVV10": 1.03, "optB88-vdW": 1.01, "RPBE": 0.9, "range": "0.13 eV, 13% of their mean size (0.04 eV without RPBE)"}, "top_above_the_free_molecule_eV": {"rev-vdW-DF2": -1.3, "r²SCAN+rVV10": -1.56, "optB88-vdW": -1.15, "RPBE": -0.58, "range": "0.98 eV, 85% of their mean size (0.41 eV without RPBE)", "signs": "agree"}, "reaction_energy_eV": {"rev-vdW-DF2": 0.16, "r²SCAN+rVV10": 0.06, "optB88-vdW": 0.17, "RPBE": 0.11, "range": "0.11 eV, 88% of their mean size (0.11 eV without RPBE)", "signs": "agree"}, "rates": {"about": "By transition-state theory, at kT/h over the highest in free energy of the top and the two sides, with no tunnelling, diffusion or count of equivalent paths. Where two fragments meet, a constant is per site, and is to be multiplied by both coverages. The adsorbate's atoms vibrate harmonically on a rigid slab, with imaginary modes and those under 50 cm⁻¹ raised to that, which understates the entropy of what is loosely bound.", "°C": [200, 300, 400], "forward": {"rev-vdW-DF2_zero_point_change_to_the_top_eV": -0.16, "rev-vdW-DF2_prefactor_over_the_top_at_300_°C_per_s": "2.9e+13", "log10_rate_constant_per_s": {"rev-vdW-DF2": [4.5, 6.2, 7.3], "r²SCAN+rVV10": [4.1, 5.8, 7.1], "optB88-vdW": [4.3, 6.0, 7.2], "RPBE": [5.5, 7.0, 8.0], "range": [1.4, 1.2, 0.9], "range_without_RPBE": [0.4, 0.4, 0.2]}}, "backward": {"rev-vdW-DF2_zero_point_change_to_the_top_eV": -0.04, "rev-vdW-DF2_prefactor_over_the_top_at_300_°C_per_s": "1.4e+13", "log10_rate_constant_per_s": {"rev-vdW-DF2": [4.6, 6.2, 7.3], "r²SCAN+rVV10": [3.2, 5.0, 6.3], "optB88-vdW": [4.5, 6.1, 7.2], "RPBE": [5.1, 6.6, 7.6], "range": [1.9, 1.6, 1.3], "range_without_RPBE": [1.4, 1.2, 1.0]}}, "from_the_gas": {"about": "Of an ideal gas that is trapped at every collision, and then either leaves or takes this step, on 15 sites a nm².", "collisions_per_site_and_s_at_10_Pa": [16000.0, 14000.0, 13000.0], "log10_chance_per_collision": {"rev-vdW-DF2": [0.0, 0.0, 0.0], "r²SCAN+rVV10": [0.0, 0.0, 0.0], "optB88-vdW": [0.0, 0.0, 0.0], "RPBE": [0.0, 0.0, 0.0], "range": [0.0, 0.0, 0.0], "range_without_RPBE": [0.0, 0.0, 0.0]}}}, "in_rev-vdW-DF2": {"apart": {"HCN*": "C to 1 Al and 2 Ru; N to 1 Al and 2 Ru", "CN*": "C to 2 Al and 1 Ru; N to 2 Al and 1 Ru", "H*": "H to 2 Ru"}, "along_the_path": {"before": {"eV_against_the_top_on_the_structures_mesh": -0.32, "parting_C1–H2_Å": 1.11, "bonded": "C to 1 Al and 2 Ru; N to 2 Al and 1 Ru"}, "top": {"eV_against_the_top_on_the_structures_mesh": 0.0, "parting_C1–H2_Å": 1.4, "bonded": "C to 1 Al and 2 Ru; H to 1 Ru; N to 1 Al and 1 Ru"}, "after": {"eV_against_the_top_on_the_structures_mesh": -0.78, "parting_C1–H2_Å": 2.85, "bonded": "C to 1 Al and 2 Ru; H to 2 Ru; N to 1 Al and 1 Ru"}}, "at_the_top": {"bonds_to_the_slab_Å": {"C1–Ru(s)": [1.92, 2.19], "C1–Al(s)": [2.19], "H2–Ru(s)": [1.74], "N3–Al(s)": [2.18], "N3–Ru(s)": [2.36]}, "own_bonds_Å": {"C1–H2": 1.4, "C1–N3": 1.25}, "bader_charge_e": -0.99, "bader_charges_e": {"C1": 0.25, "H2": 0.01, "N3": -1.26}, "work_function_eV": {"clean": 4.91, "with_it": 5.07}, "d_band_centre_of_the_bonded_atoms_when_clean_eV": -0.83, "largest_move_of_a_slab_atom_Å": 0.2, "wavenumbers_cm-1": "602i 169 220 335 367 394 597 1596 1696", "structure_Å": "C1 0.00 0.00 1.33; H2 1.08 0.75 1.82; N3 -1.12 -0.30 1.80; Al(s) -1.50 0.86 0.00; Ru(s) 1.29 0.69 0.09; Ru(s) -0.43 -1.70 0.02"}}, "notes": ["No barrier was sought between the gas and its adsorbed state."], "run_times": ["a search for a fragment's poses with the learned potential PET-MAD (67 atoms): 150 s on 16 vCPUs (Intel Xeon).", "a search for a step's saddles with the learned potential PET-MAD (67 atoms): 466 s on 16 vCPUs (AMD EPYC).", "rev-vdW-DF2 search for a saddle and its ends in our DFT code, with the learned potential PET-MAD choosing the steps (67 atoms): 826 s on 16 vCPUs (Intel Xeon).", "rev-vdW-DF2 relaxation of a slab in our DFT code (64 atoms): 22 s on 16 vCPUs (AMD EPYC).", "rev-vdW-DF2 single point on a slab in our DFT code, with a search for lower electronic states, 3 runs (64 to 67 atoms): 40 to 566 s each on 16 vCPUs (Intel Xeon).", "r²SCAN+rVV10 single point on a slab in our DFT code, with a search for lower electronic states, 2 runs (64 to 67 atoms): 60 to 134 s each on 16 vCPUs (AMD EPYC).", "optB88-vdW single point on a slab in our DFT code, with a search for lower electronic states, 2 runs (64 to 67 atoms): 36 to 61 s each on 16 vCPUs (AMD EPYC, Intel Xeon).", "RPBE single point on a slab in our DFT code, with a search for lower electronic states, 2 runs (64 to 67 atoms): 19 to 22 s each on 16 vCPUs (AMD EPYC, Intel Xeon).", "searches for saddles and their ends with a learned potential, and not DFT (67 atoms): 17 s on one shared H100.", "rev-vdW-DF2 force constants of an adsorbate by finite differences in our DFT code (67 atoms): 319 s on 16 vCPUs (Intel Xeon)."]}